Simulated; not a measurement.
{"formula": "CoIr", "space_group": "Pmmn", "property": "Bader charges", "method": {"name": "r²SCAN, with Bader's analysis of the density", "program": "our DFT code", "known_error": "In our tests on over 100 crystals, our DFT code's and VASP's mean charges of an element differed by 0.01 e in the median, and by about 0.3 e at most, in perchlorates, where our DFT code's match a calculation with all the electrons."}, "notes": ["A Bader charge is not an oxidation state: in a salt it's usually smaller, and in an alloy it also counts how the atoms share the space.", "Our own script averages the atoms' charges, and gives any maximum of the density on a bond between two like atoms of a non-metal or metalloid to those atoms.", "Electrons between the atoms, as in an electride, count as an atom's unless the density has a maximum there.", "The values leave out spin–orbit coupling.", "The remaining notes are on the crystal's structure and ground state.", "r²SCAN puts the magnetic metals Cr, Fe and Co too low in energy beside many of their compounds, so one that has been made can seem unstable, most of all where that element is among its competing phases.", "r²SCAN can give a metal moments that are too large, or that the real one lacks, and can choose the wrong order."], "caution": "The crystal's structure or ground state is in some doubt; see the notes after the results.", "structure": {"origin_choice": 2, "cell": {"a": 2.668, "b": 4.251, "c": 4.517}, "sites": [["Co", "2a", 0.25, 0.25, 0.0776], ["Ir", "2b", 0.25, 0.75, 0.4166]], "relaxed_in": "r²SCAN", "starting_structure": "a calculated one from the Alexandria database"}, "values": {"mean_charges_e": {"Co": 0.38, "Ir": -0.38}, "mean_basin_volumes_Å3": {"Co": 10.3, "Ir": 15.3}}, "ground_state": {"method": "r²SCAN", "program": "our DFT code", "energy_above_hull_meV_per_atom": 29, "magnetic_order": "ferromagnetic"}, "notes_on_the_results": {"notes": ["The remaining notes are on the crystal's structure and ground state.", "Another structure of this formula, one from the Materials Project in space group P-6m2, lies 18 meV per atom below the crystal."]}, "run_times": {"this_property": ["Our DFT code, r²SCAN single point with Bader charges (4 atoms, 3,960 k-points, spin-polarised): 46 s on 16 vCPUs (AMD EPYC)."]}}